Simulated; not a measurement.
{"property": "core-level binding energies and their shifts (XPS)", "surface": "bare TiN(100)", "species": "COS (carbonyl sulfide), adsorbed whole. Its O is bonded to 1 Ti of the surface; its C is bonded to 1 N of the surface; its S is bonded to 1 Ti of the surface.", "structure_from": "r²SCAN+rVV10 in our DFT code relaxed it, after a search with a learned potential. It's the lowest structure found in which the adsorbate stays whole, and its reactions, which may lead lower, weren't searched for. In that functional it lies at -1.52 eV from the clean slab and the free adsorbate.", "series": ["Core levels after adsorption of COS on the metals, nitrides and oxides that meet in selective deposition, changing the surface"], "slab": "The slab was cut from the bulk crystal, with 4 atomic layers. The lowest 2 are held at the bulk's places. Here its cell has 52 Ti, 52 N, O, C and S in all, on 1.16 nm², which makes 0.86 of the added species per nm².", "definition": "A binding energy is the energy that takes one electron out of that atom's core shell, with the other electrons relaxed and the nuclei held, as in the main line of an X-ray photoelectron spectrum (XPS). It counts from the Fermi level. For a shift from a gas, the clean face's work function is added. A shift is this line less the other, so that a positive one is a higher binding energy. Its initial-state part is the change in the depth of the shell's Kohn–Sham level without a hole, and its final-state part is the rest, which is negative where the hole is better screened. Satellites, multiplets and vibrations are left out.", "method": "Plane-wave PAW DFT in VASP 6.6.1, in r²SCAN, RPBE and PBEsol, all on that one structure, with a cutoff of 450 eV, real-space projectors, Gaussian smearing of 0.15 eV, a Γ-centred 3×3 mesh, and the Coulomb kernel cut off across the vacuum. The PAW files are Ti_sv, N_GW, O, C and S_GW. Each energy is the difference of two self-consistent total energies, with and without the hole (ΔSCF). The hole is spherical and has no spin, and the rest of the core is frozen. The runs have no spin. The electron goes to the Fermi level. Our own classical correction, for a charge and its mirror image with the calculated dipole, takes out the repulsion of the hole's periodic images. Charges are Bader's, from critic2, and count the hole's own. They're only a rough guide to a shift, since a hole makes its atom's basin swell, and the border between two atoms of one element moves easily. So a species' gain of Bader electrons overstates what the hole draws from the slab, most of all where its atom is bonded to the surface. A bond here is a distance within about 0.4 Å of the sum of two covalent radii.", "scale": "The calculation gives only differences, so each functional is made to match one measured line of each element, which no shift depends on: S 2p3/2 at 170.2 eV in H2S gas (as given by Jolly, 1980); O 1s at 539.9 eV in H2O gas (as given by Ozaki et al., 2016); C 1s at 290.84 eV in CH4 gas (as given by Wang and Chong, 2025); Ti 2p3/2 at 453.8 eV from the Fermi level in titanium (as given by the X-Ray Data Booklet); N 1s at 405.52 eV in NH3 gas (as given by Jana and Herbert, 2023).", "known_errors": "Our lab check was on faces of metals, clean and with atoms or small molecules. r²SCAN missed 19 measured shifts of the substrate's own top atoms by 0.07 eV on average, or 20% of their mean size (RPBE by 0.06 eV and PBEsol by 0.06 eV), and by 0.1 at most, and had the right sign in 15 of the 15 of 0.2 eV or more. It missed 34 binding energies by 0.20 eV on average, or 0.05% (RPBE by 0.26 eV and PBEsol by 0.27 eV), and by 0.7 at most. In a change of those from one species or surface to another it missed by 0.29 eV, or 23% of the changes' mean size. That met our own marks. It had no case like this one, with such a species on this sort of substrate, so these values' errors may be larger. The scale of Ti is set in a metallic crystal, and carries over to other materials less well. On such scales r²SCAN's binding energies of gases were off from measurements by -0.1 to +0.1 eV for Sn, -1.2 to -0.3 eV for Ti, -1.1 to -0.3 eV for Cr, +0.3 to +0.4 eV for Fe and +0.2 to +0.9 eV for Co (at most 0.3%), and no other element was tested. A distance between such a line and another element's has that error too, and shifts between like compounds should be surer. On the molecules by which we chose the PAW files, r²SCAN's shifts differed on average from those of all-electron PySCF, whose whole core relaxes, by 0.29 eV for S (6%; 6 molecules; 0.05 eV in the final-state part alone), 0.03 eV for O (2%; 8 molecules; 0.05 eV in the final-state part alone), 0.05 eV for C (1%; 10 molecules; 0.03 eV in the final-state part alone), 0.09 eV for Ti (3%; 3 molecules; 0.10 eV in the final-state part alone) and 0.04 eV for N (1%; 8 molecules; 0.02 eV in the final-state part alone). In tests on Al, Cu or Ru, a line moved by 0.02 eV on average and 0.07 at most with the holes twice as far apart, at the same coverage (6 holes, in PBEsol); by 0.01 eV on average and 0.02 at most with a finer k-mesh (6 holes, in PBEsol); by 0.04 eV on average and 0.14 at most with a cutoff of 600 eV and exact projectors (6 holes, in r²SCAN). At the top of a tall species the holes' distance moved one by 0.11 eV. No thicker slab of a metal was tested. No shift of a surface species from a free molecule was checked against measurements, and such a one also has the error of the face's vacuum level. The lines are for this coverage, and include the field of the species in the other cells. In three PBEsol tests outside metals, a quarter of the coverage moved a line by 0.14 to 0.37 eV, or 14 to 27% of the species' change to the vacuum level. A line also depends on its structure: bonds 0.02 Å shorter moved one molecule's Hf 4f by 0.22 eV.", "substrate": {"about": "Its own lines are of a hole in a supercell of 128 atoms of the bulk crystal, at the slab's calculated lattice. The scales' crystals have lattices of their own, so even a pure metal's line can differ a little from the one that sets its scale.", "binding_energy_eV": {"Ti 2p3/2": {"r²SCAN": 454.73, "RPBE": 454.75, "PBEsol": 454.76}, "N 1s": {"r²SCAN": 397.22, "RPBE": 397.22, "PBEsol": 397.43}}, "clean_face's_work_function_eV": {"r²SCAN": 2.71, "RPBE": 2.63, "PBEsol": 2.91}, "work_function_with_the_species_in_r²SCAN_eV": 3.66}, "lines": [{"line": "S 2p3/2", "atom": "S1", "which_is": "S in COS, bonded to C, and to Ti of the surface", "atoms_like_it_with_itself": 1, "bond_lengths_ang": {"C": [1.72], "surface Ti": [2.6]}, "height_over_the_clean_face's_outermost_heavy_atom_ang": 2.4, "binding_energy_eV": {"r²SCAN": 161.87, "RPBE": 161.85, "PBEsol": 161.9}, "shifts": [{"from": "free COS's S bonded to C", "eV": {"r²SCAN": -6.12, "RPBE": -6.1, "PBEsol": -5.9}, "initial-state_part_in_r²SCAN_eV": -2.45, "final-state_part_in_r²SCAN_eV": -3.67}], "in_r²SCAN": {"bader_charge_without_and_with_the_hole_e": [-0.27, -0.27], "species'_gain_of_bader_electrons_with_the_hole": 0.75, "correction_for_the_hole's_images_already_included_eV": -0.02}}, {"line": "O 1s", "atom": "O2", "which_is": "O in COS, bonded to C, and to Ti of the surface", "atoms_like_it_with_itself": 1, "bond_lengths_ang": {"C": [1.28], "surface Ti": [2.1]}, "height_over_the_clean_face's_outermost_heavy_atom_ang": 1.8, "binding_energy_eV": {"r²SCAN": 531.31, "RPBE": 531.24, "PBEsol": 531.35}, "shifts": [{"from": "free COS's O bonded to C", "eV": {"r²SCAN": -6.41, "RPBE": -6.41, "PBEsol": -6.16}, "initial-state_part_in_r²SCAN_eV": -2.94, "final-state_part_in_r²SCAN_eV": -3.47}], "in_r²SCAN": {"bader_charge_without_and_with_the_hole_e": [-1.2, -0.75], "species'_gain_of_bader_electrons_with_the_hole": 0.78, "correction_for_the_hole's_images_already_included_eV": -0.01}}, {"line": "C 1s", "atom": "C3", "which_is": "C in COS, bonded to O and S, and to N of the surface", "atoms_like_it_with_itself": 1, "bond_lengths_ang": {"O": [1.28], "S": [1.72], "surface N": [1.39]}, "height_over_the_clean_face's_outermost_heavy_atom_ang": 1.4, "binding_energy_eV": {"r²SCAN": 286.93, "RPBE": 286.76, "PBEsol": 286.93}, "shifts": [{"from": "free COS's C bonded to O and S", "eV": {"r²SCAN": -5.77, "RPBE": -5.64, "PBEsol": -5.4}, "initial-state_part_in_r²SCAN_eV": -1.37, "final-state_part_in_r²SCAN_eV": -4.4}], "in_r²SCAN": {"bader_charge_without_and_with_the_hole_e": [1.0, -0.17], "species'_gain_of_bader_electrons_with_the_hole": 1.45, "correction_for_the_hole's_images_already_included_eV": 0.0}}, {"line": "Ti 2p3/2", "atom": "Ti4", "which_is": "surface Ti bonded to 5 N, and to O of the species", "atoms_like_it_with_itself": 1, "bond_lengths_ang": {"N": [1.98, 2.07, 2.12, 2.15, 2.28], "species O": [2.1]}, "height_over_the_clean_face's_outermost_heavy_atom_ang": -0.1, "binding_energy_eV": {"r²SCAN": 454.97, "RPBE": 454.94, "PBEsol": 454.93}, "shifts": [{"from": "the substrate's own line", "eV": {"r²SCAN": 0.24, "RPBE": 0.19, "PBEsol": 0.17}, "initial-state_part_in_r²SCAN_eV": 0.31, "final-state_part_in_r²SCAN_eV": -0.07}], "in_r²SCAN": {"bader_charge_without_and_with_the_hole_e": [1.91, 1.53], "correction_for_the_hole's_images_already_included_eV": 0.0}}, {"line": "N 1s", "atom": "N5", "which_is": "surface N bonded to 5 Ti, and to C of the species", "atoms_like_it_with_itself": 1, "bond_lengths_ang": {"Ti": [2.2, 2.23, 2.25, 2.25, 2.28], "species C": [1.39]}, "height_over_the_clean_face's_outermost_heavy_atom_ang": 0.0, "binding_energy_eV": {"r²SCAN": 397.95, "RPBE": 397.89, "PBEsol": 398.08}, "shifts": [{"from": "the substrate's own line", "eV": {"r²SCAN": 0.73, "RPBE": 0.67, "PBEsol": 0.65}, "initial-state_part_in_r²SCAN_eV": 0.31, "final-state_part_in_r²SCAN_eV": 0.42}], "in_r²SCAN": {"bader_charge_without_and_with_the_hole_e": [-1.65, -1.42], "correction_for_the_hole's_images_already_included_eV": 0.0}}, {"line": "Ti 2p3/2", "atom": "Ti6", "which_is": "surface Ti bonded to 5 N, and to S of the species", "atoms_like_it_with_itself": 1, "bond_lengths_ang": {"N": [2.0, 2.08, 2.12, 2.15, 2.23], "species S": [2.6]}, "height_over_the_clean_face's_outermost_heavy_atom_ang": 0.0, "binding_energy_eV": {"r²SCAN": 454.85, "RPBE": 454.83, "PBEsol": 454.82}, "shifts": [{"from": "the substrate's own line", "eV": {"r²SCAN": 0.12, "RPBE": 0.08, "PBEsol": 0.06}, "initial-state_part_in_r²SCAN_eV": 0.21, "final-state_part_in_r²SCAN_eV": -0.09}], "in_r²SCAN": {"bader_charge_without_and_with_the_hole_e": [1.85, 1.47], "correction_for_the_hole's_images_already_included_eV": 0.0}}], "agreement_of_the_functionals": {"shifts_whose_sign_they_agree_on": 5, "shifts_whose_sign_they_disagree_on": 0, "other_shifts_within_0.1_eV_of_zero_in_one_or_more": 1, "their_mean_span": "0.17 eV, or 5% of the shifts' mean size"}, "clean_face's_top_atoms'_binding_energies_in_r²SCAN_eV": ["N bonded to 5 Ti, 0.0 Å deep: 396.83", "Ti bonded to 5 N, 0.2 Å deep: 454.80", "N bonded to 6 Ti, 2.2 Å deep: 397.44", "Ti bonded to 6 N, 2.2 Å deep: 454.55"], "structure": {"about": "In Å, with z along the outward normal. The atoms with lines are numbered, and the rest of the species and the slab's nearest atoms follow.", "cell_ang": [[10.77, 0.0, 0.0], [0.0, 10.77, 0.0], [0.0, 0.0, 19.0]], "atoms": ["S1 0.00 0.00 0.00", "O2 -0.51 2.59 -0.51", "C3 -0.28 1.41 -0.95", "Ti4 -0.68 3.47 -2.41", "N5 -0.24 1.24 -2.33", "Ti6 0.18 -0.96 -2.41", "N -1.08 5.41 -2.36", "N 0.59 -2.92 -2.35", "N -0.66 3.32 -4.48", "N 0.17 -0.82 -4.49", "N 1.43 3.73 -2.40", "N -1.92 -1.25 -2.41", "N 2.26 -0.41 -2.41", "N -2.74 2.90 -2.40", "Ti -0.25 1.24 -4.53", "Ti -2.44 0.80 -2.53", "Ti 1.96 1.66 -2.53", "Ti -1.08 5.38 -4.55", "Ti 0.58 -2.88 -4.53", "Ti 1.01 5.83 -2.53", "Ti -3.17 4.97 -2.53", "Ti -1.50 -3.33 -2.53", "Ti 2.67 -2.48 -2.52", "Ti -1.89 -1.23 -4.53", "Ti 1.39 3.72 -4.52", "Ti -2.71 2.91 -4.52", "Ti 2.22 -0.42 -4.53", "N -2.32 0.83 -4.52", "N 1.83 1.66 -4.52", "N 1.00 5.81 -4.52"]}, "run_times": ["the ground state of a slab in VASP, in PBEsol and then RPBE and then r²SCAN (107 atoms): 2,748 s on 16 vCPUs (AMD EPYC).", "a core hole of a slab in VASP, in PBEsol and then RPBE and then r²SCAN, 6 runs (107 atoms): 1,980 to 4,404 s each on 16 vCPUs (Intel Xeon)."]}